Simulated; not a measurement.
{"formula": "NaVO3", "space_group": "C2/c", "property": "large polarons", "method": {"name": "r²SCAN, by Fröhlich's model and Feynman's solution of it, from the band masses, the Born charges and the vibrations at Γ", "program": "dft", "known_error": "In our tests on six simple semiconductors and halides, the electrons' coupling lay within 20% of the value that follows from measurements in five (listed by Devreese, arXiv:cond-mat/0004497) and was half of it in CuCl (whose measured phonon we took from memory), and holes, edges of d or f bands and compounds of Pb, Bi or Po weren't tested."}, "notes": ["Masses are in electron masses, at the polar phonons' energy from each band edge, and α is the Fröhlich coupling. The model leaves out short-range forces, which can trap a carrier whatever its α.", "Here k is in the reciprocal vectors of the cell that is given.", "The remaining notes are on the crystal's structure and ground state.", "A measured crystal that otherwise matches it is reported with a distortion to a lower symmetry, which the calculated one lacks.", "In a chromate or an alkali metal's vanadate, the gap in r²SCAN can be too wide, as four were by 15 to 23% in our tests."], "caution": "Some of these results are doubtful; see the notes after them.", "structure": {"cell": {"a": 10.615, "b": 9.424, "c": 5.877, "beta": 109.62}, "sites": [["Na", "4e", 0, 0.088, 0.25], ["Na", "4e", 0, 0.7159, 0.25], ["V", "8f", 0.2078, 0.4102, 0.2327], ["O", "8f", 0.1276, 0.1001, 0.6662], ["O", "8f", 0.1434, 0.2513, 0.1738], ["O", "8f", 0.1476, 0.4967, 0.4498]], "relaxed_in": "r²SCAN", "starting_structure": "a measured one from the Crystallography Open Database"}, "values": {"electron_frohlich_coupling": null, "electron_polaron_binding_meV": null, "electron_polaron_mass_m_e": null, "hole_frohlich_coupling": 6.4, "hole_polaron_binding_meV": null, "hole_polaron_mass_m_e": null, "mean_longitudinal_polar_phonon_meV": 63}, "ground_state": {"method": "r²SCAN", "program": "dft", "energy_above_hull_meV_per_atom": 0, "magnetic_order": "none"}, "notes_on_the_results": {"notes": ["ε∞ is 3.17 and ε₀ is 6.61, and 1/ε∞ − 1/ε₀, as a mean over directions, is 0.164. The longitudinal polar modes that screen most lie between 25 and 126 meV. One mean stands for them only roughly.", "Electrons, at a point near k = (0.64, 0.03, −0.19): the conductivity mass is 11, and α uses ⟨√m⟩² = 14. Summed over the polar modes, α is 9.82, and with a mean phonon of 61 meV the length √(ħ/2mω) is 2.1 Å. The polaron is bound by 794 meV, and its mass is 2500. With the band's anisotropy, the coupling is taken to add to the polaron's mass as α = 11.40 would in a round band. By direction and band, the masses run from about 5.3 to 30 or more, so one mass stands for them only roughly. The polaron's binding and mass are unsure, since so strongly coupled a carrier may well trap itself and hop, which a large polaron's model doesn't describe. None of these numbers for the electrons counts as a value, since in r²SCAN another valley at a point near k = (1.06, 0, −0.16), or a flat stretch of the band, lies within 0.05 eV of their edge, and the model leaves that out.", "Holes, at Γ: the conductivity mass is 5.1, and α uses ⟨√m⟩² = 6.7. Summed over the polar modes, α is 6.40, and with a mean phonon of 67 meV the length √(ħ/2mω) is 2.9 Å. The polaron is bound by 484 meV, and its mass is 490. With the band's anisotropy, the coupling is taken to add to the polaron's mass as α = 9.70 would in a round band. By direction and band, the masses run from about 2.3 to 47 or more, so one mass stands for them only roughly. The polaron's binding and mass count as no value, since so strongly coupled a carrier may well trap itself and hop, which a large polaron's model doesn't describe.", "The remaining notes are on the crystal's structure and ground state.", "The crystal's relaxation began in space group Cc with 20 atoms in the primitive cell, and ended within 0.03 Å of the higher symmetry of space group C2/c."]}, "run_times": {"this_property": ["r²SCAN DFPT Γ-point phonons, permittivity and Born charges with their ground state (20 atoms, 36 k-points, further k-points of its own for the field's response): 36 s on 16 vCPUs (AMD EPYC).", "r²SCAN single point with band energies, 3 runs (20 atoms, 36 k-points): from 5 s (bands at 34 k-points) to 22 s (bands at 393 k-points) on 16 vCPUs (AMD EPYC), summing to 38 s.", "r²SCAN single point with band energies, 2 runs (20 atoms, 36 k-points): 9 s (bands at 1 k-point) and 14 s (bands at 27 k-points) on 4 vCPUs (AMD EPYC).", "Together these used 21 vCPU-minutes."]}}